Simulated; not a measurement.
{"formula": "Sc5CAs2", "space_group": "Pbam", "property": "electric field gradients and quadrupole couplings", "method": {"name": "r²SCAN", "program": "dft", "known_error": "In our tests on 74 crystals, 83 quadrupole couplings of various elements lay typically 10% from the measured ones, and within 25% four times in five, though small ones can be far off."}, "notes": ["The gradients are for atoms at rest. Vzz is the tensor's principal value of largest size. A coupling is the size of eQVzz/h, for the isotope's tabulated quadrupole moment Q (Stone, IAEA, INDC(NDS)-0833, 2021). A site's number counts its element's sites in the structure's order."], "caution": "Some of these results are doubtful; see the notes after them.", "values": {"sites": {"Sc1": {"Vzz_1e21_V_per_m2": 3.49, "asymmetry": 0.9, "isotope": "45Sc", "quadrupole_coupling_size_MHz": 18.5, "highest_NQR_line_MHz": 3.62}, "Sc2": {"Vzz_1e21_V_per_m2": -4.54, "asymmetry": 0.28, "isotope": "45Sc", "quadrupole_coupling_size_MHz": 24.1, "highest_NQR_line_MHz": 5.13}, "Sc3": {"Vzz_1e21_V_per_m2": 3.0, "asymmetry": 0.98, "isotope": "45Sc", "quadrupole_coupling_size_MHz": 15.9, "highest_NQR_line_MHz": 3.06}, "C": {"Vzz_1e21_V_per_m2": 1.86, "asymmetry": 0.6}, "As": {"Vzz_1e21_V_per_m2": -6.93, "asymmetry": 0.86, "Vzz_axis": "along c", "isotope": "75As", "quadrupole_coupling_size_MHz": 52.1, "highest_NQR_line_MHz": 29.1}}}, "structure": {"cell": {"a": 7.336, "b": 10.535, "c": 3.744}, "sites": [["Sc", "2a", 0, 0, 0], ["Sc", "4g", 0.126, 0.3081, 0], ["Sc", "4h", 0.1784, 0.5608, 0.5], ["C", "2c", 0, 0.5, 0], ["As", "4h", 0.0863, 0.8253, 0.5]], "relaxed_in": "r²SCAN", "starting_structure": "a calculated one from the Alexandria database"}, "ground_state": {"method": "r²SCAN", "program": "dft", "energy_above_hull_meV_per_atom": 25, "magnetic_order": "none"}, "notes_on_the_results": {"notes": ["By Löwdin's projections, As's p orbital along the axis of Vzz holds 1.42 electrons, and the two across it 1.38 each on average. These counts move charge from anions to cations, so they compare only between sites with like neighbours, and to about 0.03 electron. In our tests an imbalance of under 0.2 electron followed the gradient poorly.", "At Sc1, Sc2, Sc3 and C, a coarser mesh of k-points may change the gradient by up to a quarter, or by 0.04 × 10²¹ V/m² where it is small.", "Where the asymmetry is near 1, Vzz's sign and axis say little."]}, "run_times": {"this_property": ["r²SCAN single point with electric field gradients, 2 runs (16 atoms): 13 s (300 k-points) and 22 s (700 k-points) on 16 vCPUs (AMD EPYC).", "r²SCAN single point (16 atoms, 300 k-points): 18 s on 16 vCPUs (AMD EPYC).", "Together these used 14 vCPU-minutes."]}}